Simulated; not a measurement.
{"formula": "Sr2TiO3F2", "space_group": "P4/nmm", "property": "lattice thermal conductivity", "of": {"temperature_K": 600}, "method": {"name": "the phonons' Boltzmann equation with three-phonon, four-phonon and isotope scattering, and wave-like tunnelling between branches, on forces from r²SCAN", "program": "The DFT code, phono3py 4.13 and FourPhonon 1.3, with our own scripts for the force constants", "known_error": "In our tests near 300 K, some in PBEsol, crystals that were too anharmonic for this method or had imaginary modes came out at 0.3 to 4 times the measured value."}, "notes": ["The crystal is taken as perfectly ordered, and any mixing of its elements on one kind of site, as in a solid solution, would usually lower the conductivity, and greatly if their masses differ widely.", "An element's sites are numbered in the order in which the structure lists them.", "Wavevectors q are in the reciprocal axes of the conventional cell.", "The remaining notes are on the crystal's structure and ground state.", "The gap in r²SCAN is typically 20 to 30% too narrow, by our tests."], "caution": "Some of these results are doubtful; see the notes after them.", "structure": {"origin_choice": 2, "cell": {"a": 3.778, "c": 15.694}, "sites": [["Sr", "2c", 0.25, 0.25, 0.0967], ["Sr", "2c", 0.25, 0.25, 0.3966], ["Ti", "2c", 0.25, 0.25, 0.7372], ["O", "2c", 0.25, 0.25, 0.8484], ["O", "4f", 0.75, 0.25, 0.2948], ["F", "2a", 0.75, 0.25, 0], ["F", "2c", 0.25, 0.25, 0.5566]], "relaxed_in": "r²SCAN", "starting_structure": "a calculated one from the Materials Cloud three-dimensional crystals database, as copied in the data set Massive Atomic Diversity"}, "values": {"conductivity_W_per_m_K": null}, "ground_state": {"method": "r²SCAN", "program": "dft", "energy_above_hull_meV_per_atom": 75, "magnetic_order": "none"}, "notes_on_the_results": {"notes": ["The conductivity isn't settled, since at 600 K the calculated widths of its phonons are on average 10.8% of their frequencies, and we trust this perturbation theory only up to 8%. Without four-phonon scattering, whose calculated rates are unsure once they are so high, the mean width would be 6.3%. The fitted force constants give no imaginary phonon.", "The solution itself came to 1.94 W/(m K), as a mean over directions. That and the figures below may be far off, and count as no values. In our tests, crystals that were too anharmonic mostly came out at 0.4 to 0.9 times their measured conductivities, but CuI at 4 times. The force constants were fitted to the forces in 68 randomly displaced supercells, with Born charges found by perturbation theory with r²SCAN.", "By direction, the solution came to 2.43 W/(m K) in the plane of a and b, and 0.96 along c.", "The heat capacity is 2.80 MJ/(m³ K). In displacements as large as classical thermal motion's, the cubic forces are 23% of the harmonic ones. The strongest bonds set that figure, which says little of a loosely held atom. Over all the modes, most of which carry little heat, the phonons' widths are on average 10.8% of their frequencies, and would be 6.3% without four-phonon scattering. Four-phonon collisions make 22% of the scattering of those that carry the heat.", "Half of the heat is carried by phonons below 102 cm⁻¹, and nine tenths below 442, in a spectrum that reaches 892 and whose widest gap runs from 741 to 815. Half is carried by free paths of over 1.5 nm, in modes that hold 3.8% of the heat capacity. Half is carried by phonons that are faster than 2.8 km/s, and half by those that live longer than 0.54 ps. These medians follow whichever modes still carry the heat, so more scattering can raise them. Those figures are of the mean over directions. In the worst one, half of the heat is carried by modes that hold 0.14% of the heat capacity, and the carriers' velocities have a median component that way of 2.5 km/s, and their lifetimes a median of 4.5 ps. In the best, those are 2.7%, 2.3 km/s and 0.39 ps.", "By frequency, in steps of 100 cm⁻¹ from zero, the shares of the heat are 50, 9, 8, 18, 7, 2 and 3%, with 2% above 700. By branch, counted from the lowest at each wavevector, the first 6 carry 15, 10, 14, 3, 5 and 2%, and the other 42 together 52%.", "These are the 8 modes with the largest shares of the heat on this mesh of 507 wavevectors, each with its number of equivalent wavevectors, its frequency, speed and lifetime, and their joint share: branch 1 at q = (1/13, 0, 1/3), ×8, 24 cm⁻¹, 2.7 km/s, 17 ps, 4.3%; branch 3 at q = (1/13, 0, 0), ×4, 41 cm⁻¹, 5.6 km/s, 6.9 ps, 4.2%; branch 5 at q = (1/13, 0, 1/3), ×8, 55 cm⁻¹, 5.1 km/s, 2.8 ps, 2.5%; branch 1 at q = (1/13, 0, 0), ×4, 22 cm⁻¹, 3.3 km/s, 11 ps, 2.3%; branch 3 at q = (0, 0, 1/3), ×2, 33 cm⁻¹, 4.7 km/s, 8.5 ps, 2.1%; branch 2 at q = (1/13, 1/13, 0), ×4, 32 cm⁻¹, 3.1 km/s, 11 ps, 1.8%; branch 2 at q = (1/13, 0, 0), ×4, 25 cm⁻¹, 3.4 km/s, 7.1 ps, 1.6%; branch 1 at q = (1/13, 1/13, 1/3), ×8, 31 cm⁻¹, 2.6 km/s, 6.9 ps, 1.5%. The modes nearest Γ also stand for the longer waves that the mesh misses, so their shares, and those of the lowest frequencies, depend on the mesh. The four-phonon rates are sampled at random, so the lifetime and share of a mode that is scattered mostly that way can be far off.", "It would be 25% higher without four-phonon scattering, the same with one isotope of each element, and the same by relaxation times, which treat every collision as resisting the flow. Tunnelling between modes gives 30% of it, or 0.59 W/(m K), which is left out of the shares of the heat above. Our own correction for the longest sound waves, which phono3py's mesh samples poorly, gives 7% of the conductivity. In grains of 100 nm, whose walls scatter every phonon, it is 1.82 W/(m K), or 94% as much. Of the heat in those grains, tunnelling aside, half is carried below 140 cm⁻¹ and nine tenths below 456, and the lowest three branches carry 34%. With the bulk crystal's tunnelling, the conductivity within such a grain is 2.29 W/(m K) along a, 2.29 along b and 0.87 along c. Tunnelling isn't calculated again for the mean values without four-phonon scattering, with one isotope of each element and in grains, but is held at 0.59 W/(m K).", "By the fitted force constants, the lowest optical mode at Γ is 54 cm⁻¹, moving the atoms mostly perpendicular to c, with 54% of its kinetic energy on Sr (53% on Sr2), 23% on O (17% on O2) and 22% on Ti; and the lowest mode of the waves that double the cell, at Z, is 29 cm⁻¹, moving the atoms mostly perpendicular to c, with 67% of its kinetic energy on Sr (52% on Sr1 and 15% on Sr2), 12% on Ti, 11% on F (11% on F1) and 10% on O. Under 40 cm⁻¹ the fit can be off by tens of cm⁻¹, and can hide a weak instability.", "At 600 K its phonons are strongly damped. Heat then also shifts their frequencies, which is left out, and can change the value by a third or more.", "A separate calculation of its harmonic spectrum, by frozen waves, found no imaginary mode at its own wavevectors."]}, "run_times": {"this_property": ["Drawing of randomly displaced supercells: 2 s on 4 vCPUs (Intel Xeon).", "r²SCAN single point, 50 runs: from 9 s (64 atoms, 6 k-points) to 27 s (80 atoms, 2×2×2 k-mesh) on 16 vCPUs (AMD EPYC), summing to 11 min.", "r²SCAN single point, 22 runs: from 16 s (48 atoms, 6 k-points) to 25 s (64 atoms, 4 k-points) on 4 vCPUs (AMD EPYC), summing to 7.5 min.", "r²SCAN DFPT permittivity and Born charges with their ground state (16 atoms, 36 k-points, further k-points of its own for the field's response): 13 s on 16 vCPUs (AMD EPYC).", "phono3py and FourPhonon, phonon Boltzmann transport with three-phonon scattering and randomly sampled four-phonon processes, after a fit of force constants to given forces (16 atoms, 507 three-phonon q-points): 4.5 min on 16 vCPUs (AMD EPYC).", "Together these used 4.7 vCPU-hours."]}}